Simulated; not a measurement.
{"formula": "CaCoIn4", "space_group": "Cmcm", "property": "Bader charges", "method": {"name": "r²SCAN, with Bader's analysis of the density", "program": "our DFT code", "known_error": "In our tests on over 100 crystals, our DFT code's and VASP's mean charges of an element differed by 0.01 e in the median, and by about 0.3 e at most, in perchlorates, where our DFT code's match a calculation with all the electrons."}, "notes": ["Sites are numbered by element in the order of the structure's list, and are given only where an element's atoms differ by 0.05 e or more.", "A Bader charge is not an oxidation state: in a salt it's usually smaller, and in an alloy it also counts how the atoms share the space.", "Our own script averages the atoms' charges, and gives any maximum of the density on a bond between two like atoms of a non-metal or metalloid to those atoms.", "Electrons between the atoms, as in an electride, count as an atom's unless the density has a maximum there.", "The remaining notes are on the crystal's structure and ground state.", "r²SCAN puts the magnetic metals Cr, Fe and Co too low in energy beside many of their compounds, so one that has been made can seem unstable, most of all where that element is among its competing phases.", "r²SCAN can give a metal moments that are too large, or that the real one lacks, and can choose the wrong order."], "structure": {"cell": {"a": 4.372, "b": 16.829, "c": 7.444}, "sites": [["Ca", "4c", 0, 0.3739, 0.25], ["Co", "4c", 0, 0.7264, 0.25], ["In", "4a", 0, 0, 0], ["In", "4c", 0, 0.5713, 0.25], ["In", "8f", 0, 0.1864, 0.0477]], "relaxed_in": "r²SCAN", "starting_structure": "a calculated one from the Alexandria database"}, "values": {"mean_charges_e": {"Ca": 1.36, "Co": -0.5, "In": -0.22}, "charges_of_unlike_sites_e": {"In1": -0.32, "In2": -0.18, "In3": -0.18}, "mean_basin_volumes_Å3": {"Ca": 15.1, "Co": 17.4, "In": 26.1}}, "ground_state": {"method": "r²SCAN", "program": "our DFT code", "energy_above_hull_meV_per_atom": 68, "magnetic_order": "antiferromagnetic"}, "notes_on_the_results": {"notes": ["The remaining notes are on the crystal's structure and ground state.", "Another structure of this formula, one built by analogy with a form of CaRhIn₄, in space group Pmma, lies 10 meV per atom below the crystal."]}, "run_times": {"this_property": ["Our DFT code, r²SCAN single point with Bader charges, with its SCF unconverged (24 atoms, 160 k-points, spin-polarised): 11 min on 16 vCPUs (Intel Xeon).", "Our DFT code, r²SCAN single point with Bader charges (24 atoms, 160 k-points, spin-polarised): 14 min on 32 vCPUs (Intel Xeon).", "Together these used 10 vCPU-hours."]}}